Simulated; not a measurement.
{"formula": "Bi2MoO4(TeO3)2", "space_group": "C2/c", "property": "effective masses", "method": {"name": "r²SCAN+rVV10 without spin–orbit coupling or phonons, as the bare bands' conductivity masses, averaged over each edge's carriers at 300 K", "program": "The DFT code and BoltzTraP2 26.3.1", "known_error": "Without spin–orbit coupling, masses in compounds of Tl, Pb, Bi, Po or At can be far off, and in our tests on two lead chalcogenides were about four times the measured ones or more."}, "notes": ["The layers lie in the bc plane.", "A carrier's mass is the harmonic mean over directions.", "The distance to the next band is the least at one k-point, among the states within 0.1 eV of the edge.", "Spin–orbit coupling on its heavy atoms can change the masses markedly.", "Coordinates of k are in the reciprocal axes of the conventional cell.", "The remaining notes are on the crystal's structure and ground state.", "Without spin–orbit coupling, a wide gap in r²SCAN+rVV10 of an oxide of Bi is typically within about 10% of the measured edge of absorption.", "With spin–orbit coupling a gap in r²SCAN+rVV10 is usually too narrow, so it needn't be nearer the real one than the gap without."], "caution": "The crystal's structure or ground state is in some doubt; see the notes after the results.", "structure": {"cell": {"a": 12.523, "b": 5.622, "c": 12.154, "beta": 90.75}, "sites": [["Bi", "8f", 0.0914, 0.2431, 0.0467], ["Mo", "4e", 0, 0.8131, 0.25], ["Te", "8f", 0.193, 0.2672, 0.358], ["O", "8f", 0.0023, 0.0926, 0.8994], ["O", "8f", 0.0758, 0.3933, 0.4379], ["O", "8f", 0.1093, 0.3796, 0.7405], ["O", "8f", 0.1173, 0.1135, 0.2436], ["O", "8f", 0.2185, -0.0018, 0.4495]], "relaxed_in": "r²SCAN+rVV10", "starting_structure": "a guess, made by putting other elements into another crystal's structure, and relaxing or resizing it with learned potentials"}, "values": {"electron_mass_mₑ": 1.8, "electron_masses_by_direction_mₑ": {"along b": 1.0, "at 2° from the normal to the ab plane": 1.7, "at 2° from a": 9.6}, "electron_mass_within_layers_mₑ": 1.3, "electron_density_of_states_mass_mₑ": 3.0, "effective_density_of_conduction_states_at_300_K_per_cm3": 1.3e+20, "conduction_bottom_at": "zone-boundary point k = (0.5, 0.5, 0)", "distance_to_the_next_conduction_band_eV": 0.15, "hole_mass_mₑ": 2.2, "hole_masses_by_direction_mₑ": {"at 11° from [10−1]": 1.6, "at 13° from [101]": 2.0, "along b": 4.0}, "hole_mass_within_layers_mₑ": 2.5, "hole_density_of_states_mass_mₑ": 2.2, "effective_density_of_valence_states_at_300_K_per_cm3": 7.9e+19, "valence_top_at": "zone-boundary point k = (1, 0, 0)", "distance_to_the_next_valence_band_eV": 0.1}, "ground_state": {"method": "r²SCAN+rVV10", "program": "dft", "energy_above_hull_meV_per_atom": 0, "magnetic_order": "none"}, "notes_on_the_results": {"notes": ["The remaining notes are on the crystal's structure and ground state.", "The ground state's band edges weren't searched for again with spin–orbit coupling, so its gap with that may be too wide."]}, "run_times": {"this_property": ["r²SCAN+rVV10 single point with band energies, 6 runs (30 atoms, 24 k-points): from 15 s (bands at 42 k-points) to 1.8 min (bands at 265 k-points) on 16 vCPUs (AMD EPYC), summing to 6.0 min.", "BoltzTraP2, band interpolation and Boltzmann transport (30 atoms, 7 bands, 559 irreducible k-points): 16 s on 4 vCPUs (Intel Xeon).", "Together these used 97 vCPU-minutes."]}}